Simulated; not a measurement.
{"material": "amorphous Zr₇₀Si₁₆Ta₁₄", "nominal_atomic_percent": {"Si": 16.0, "Ta": 14.0, "Zr": 70.0}, "how_its_cells_were_made": "The learned potential PET-MAD-S 1.6 cooled 6 melts of about 100 atoms (starting temperature 2600 to 3000 K) at 28 to 33 K/ps, with its pressure corrected to DFT's, to 45% of their starting temperature, and then to 300 K in a few ps. VASP, in r²SCAN at one k-point, without spin, then relaxed each glass's atoms and volume at 0 K. So fast a quench leaves more disorder than a real glass has, and the composition may really crystallise or unmix.", "cell": "Number 2 of 6. One cell's values scatter about the glass's.", "atoms_in_the_cell": {"Si": 16, "Ta": 14, "Zr": 70}, "structure": {"method": "A learned potential's quench, relaxed in r²SCAN by VASP.", "cubic_cell_side_angstrom": 12.797, "positions_angstrom": {"Si": [[4.27, 9.83, 3.31], [10.89, 1.06, 2.41], [2.95, 0.55, 12.4], [7.01, 1.57, 11.81], [5.07, 6.56, 3.16], [4.32, 2.07, 9.0], [10.09, 10.43, 4.95], [9.47, 11.75, 10.32], [1.77, 3.18, 4.19], [2.35, 12.57, 6.14], [1.26, 10.1, 10.0], [1.25, 9.96, 1.44], [12.1, 1.37, 11.47], [4.04, 8.49, 7.2], [1.17, 7.25, 7.08], [7.64, 1.35, 6.81]], "Ta": [[9.34, 3.23, 3.3], [9.43, 1.52, 10.97], [1.24, 4.92, 8.4], [7.74, 11.98, 12.4], [5.54, 7.48, 9.05], [4.44, 10.62, 5.73], [3.45, 5.84, 7.1], [7.2, 1.71, 4.25], [9.5, 5.65, 1.85], [4.74, 7.86, 11.64], [1.07, 5.42, 5.31], [8.38, 1.35, 1.4], [0.62, 3.59, 12.61], [11.51, 9.33, 0.84]], "Zr": [[7.67, 5.55, 4.1], [2.66, 2.81, 6.81], [12.24, 6.01, 0.8], [9.99, 0.96, 8.15], [11.96, 11.16, 2.96], [12.19, 8.66, 5.51], [0.52, 1.03, 1.12], [3.4, 8.14, 1.48], [3.93, 1.27, 4.31], [7.36, 12.27, 8.85], [9.46, 4.45, 10.03], [8.58, 9.28, 0.47], [3.29, 10.38, 11.97], [1.78, 10.57, 4.23], [0.93, 8.25, 12.11], [11.79, 3.12, 9.41], [4.8, 5.34, 0.61], [12.09, 12.14, 9.58], [7.79, 3.91, 0.05], [6.83, 7.02, 1.13], [2.93, 7.77, 4.79], [9.97, 0.73, 5.0], [5.88, 12.0, 3.45], [7.05, 2.66, 9.3], [10.98, 9.59, 11.03], [9.85, 6.84, 12.06], [1.83, 10.02, 7.29], [12.19, 8.52, 8.66], [4.5, 10.28, 9.16], [10.6, 12.27, 0.07], [9.1, 7.63, 9.2], [12.36, 3.6, 2.7], [12.28, 11.68, 6.21], [1.78, 2.19, 10.44], [3.03, 11.95, 1.94], [6.94, 5.96, 10.95], [7.59, 11.53, 5.67], [10.95, 5.75, 4.43], [6.81, 9.47, 7.48], [8.77, 11.52, 2.57], [12.06, 3.18, 5.8], [9.79, 10.45, 7.83], [2.52, 7.61, 9.49], [5.98, 3.53, 2.5], [9.08, 3.67, 6.4], [9.04, 7.86, 6.02], [2.17, 5.48, 2.34], [9.86, 8.36, 3.05], [2.9, 2.67, 1.63], [10.68, 3.14, 0.24], [5.07, 0.32, 7.05], [2.55, 12.49, 9.14], [0.56, 0.82, 4.18], [11.36, 5.85, 7.36], [5.14, 12.75, 10.77], [0.34, 7.78, 2.9], [4.57, 2.87, 11.71], [0.67, 11.63, 12.16], [5.76, 10.19, 0.87], [5.84, 6.91, 5.9], [6.76, 8.86, 3.69], [0.39, 1.28, 7.69], [3.97, 4.58, 4.6], [4.38, 4.78, 9.48], [7.2, 9.64, 10.64], [7.31, 5.47, 7.99], [5.73, 3.42, 6.51], [2.46, 5.55, 11.82], [12.38, 5.89, 10.54], [5.42, 0.79, 1.05]]}}, "density": {"method": "The volume that VASP's r²SCAN gave after the learned potential's quench.", "known_error": "Against 31 measured amorphous metals it was 3% high on average, and its root-mean-square error in a change was 9%.", "g_per_cm3": 7.42}, "resistivity": {"method": "Calculated by the Kubo–Greenwood formula, in r²SCAN without spin, by our plane-wave PAW DFT code, at 500 eV on a shifted 3×3×3 mesh. The formula's delta function is broadened to a half-width of 0.1 eV at 1/e of its height. The conductivity is averaged over the axes. The structure is VASP's relaxed one, with no thermal motion, so the temperature enters only by the Fermi function. Spin–orbit coupling, localisation beyond the cell, and a real sample's impurities, voids and surfaces are left out.", "known_error": "It narrowly missed our bar on 93 measured amorphous metals with under 40% of Mn, Fe and Co. It was about 10% low on average, and the root-mean-square error of the logarithm was 26% (32% among films), against 53% for one constant. By a split made afterwards, the 71 that are based on transition metals give 21% against 28%, with 83% of clearly different pairs in the right order, where our bar is 85%. All ten that measure over 300 µΩ cm came out at 0.4 to 0.7 of that. Only one of the 93 held nitrogen, and none was a boride or phosphide of an early transition metal.", "at_300_k_microohm_cm": 166.0, "at_other_broadenings_microohm_cm": {"0.05 eV": 170.0, "0.2 eV": 161.0, "0.4 eV": 158.0}, "notes_on_the_results": {"cautions": ["Among the checked alloys that were calculated at 100 to 200 µΩ cm, one constant did as well as this method (22%), so a small difference from another such alloy may not be real."]}}, "density_of_states": {"method": "Our sums over the same levels, in r²SCAN without spin, by our plane-wave PAW DFT code, each broadened by exp(−x²/s²) with s = 0.15 eV, and counting both spins.", "known_error": "It wasn't checked against measurements. A measured Sommerfeld coefficient is larger than the bare one, by the electrons' coupling to vibrations and spins.", "at_the_fermi_level_per_ev_and_atom": 0.96}, "run_times": ["r²SCAN ground state and Kubo–Greenwood sums in our DFT code (100 atoms): 358 s on 16 vCPUs (AMD EPYC)."]}